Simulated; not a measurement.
{"series": "The intrinsic stacking fault on (1 1 1) in zinc-blende Zn(1−x)Mg(x)Se", "what_changes": "the composition", "about": "These values are gathered from the members' own records, and the series may have further members that aren't given here. A pair of members is compared in the methods that have both. The methods disagree on it if two put it in opposite orders, each by more than any stated margin, and it's otherwise too close to tell if one is within that margin. Signs are counted likewise. A percentage is null where the mean size is within the margin. Agreement between methods doesn't show that they're right.", "quantities": [{"quantity": "the fault's energy, in mJ/m²", "methods_and_checks": ["r²SCAN relaxed a member in the DFT code, with plane waves and PAW, and any other functional is a single point on that structure, scaled to its own volume but for HSE06 and TASK. The changes from the pure host missed their check against six measured alloys, of Cu, Ag, Ni and Ge. All fell, as measured, but five fell too far, and the median error was 91% (19 mJ/m²). In Cu that can take the energy below zero, where the measured ones stay positive. The one semiconductor was GeSi, whose measured change is within its own error. Real alloys needn't be random."], "members": [{"member": "x = 0", "r2SCAN": 18.5, "HSE06": 13.1, "PBEsol": 18.9}, {"member": "x = 0.167", "note": "Its 3 quasirandom cells span 0.3 mJ/m².", "r2SCAN": 10.5, "HSE06": 6.5, "PBEsol": 10.2}, {"member": "x = 0.333", "note": "Its 3 quasirandom cells span 0.8 mJ/m².", "r2SCAN": 3.0, "HSE06": 0.2, "PBEsol": 2.0}], "agreement": {"margin": 3.0, "all methods": {"on_each_member's_sign": {"agree": 2, "disagree": 0, "too_close_to_tell": 1}, "on_each_pair's_order": {"agree": 3, "disagree": 0}}, "HSE06 against r2SCAN": {"on_each_member's_sign": {"agree": 2, "disagree": 0, "too_close_to_tell": 1}, "on_each_pair's_order": {"agree": 3, "disagree": 0}, "mean_difference": -4.07, "mean_absolute_difference_as_percent_of_the_mean_size": 38.1, "mean_absolute_difference_in_changes_between_members_as_percent_of_their_mean_size": 16.8}, "PBEsol against r2SCAN": {"on_each_member's_sign": {"agree": 2, "disagree": 0, "too_close_to_tell": 1}, "on_each_pair's_order": {"agree": 3, "disagree": 0}, "mean_difference": -0.3, "mean_absolute_difference_as_percent_of_the_mean_size": 5.3, "mean_absolute_difference_in_changes_between_members_as_percent_of_their_mean_size": 9.0}}}]}